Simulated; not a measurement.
{"formula": "Na5Nd4Si4O16F", "space_group": "I-4", "property": "phonon spectrum", "method": {"name": "harmonic phonons by finite displacements in r²SCAN", "program": "Our DFT code for the forces and phonopy 4.13 for the interpolation, with our own scripts for the force constants and sums", "known_error": "In our tests of r²SCAN on insulators without moments, the highest optical frequency at Γ, without any longitudinal shift, was typically 1.3% from the measured one (91 crystals) and the entropy at 298 K 1.2% (62), with nine in ten within about 6 and 4%, but one soft polar mode was 30% too low."}, "notes": ["The force constants are from frozen waves at 4 distinct wavevectors, on a superlattice that is at least 10 Å across.", "The LO–TO splitting is from Born charges and ε∞ found by perturbation theory in our DFT code with r²SCAN.", "The optical frequencies at Γ are without the shift of the longitudinal modes.", "The sums over the modes are given whether or not the crystal survives to each temperature, and leave out anharmonicity and thermal expansion.", "The sums also lack the part of the 4f electrons that are held in the core.", "An instability between the calculated wavevectors could be missed, as could a weak one to a uniform strain.", "The Debye temperature is that of a Debye spectrum with the same mean frequency, and can lie far from the usual one, which rests on the sound waves.", "The dispersion's lines are in the reciprocal axes of the conventional cell, and run from Γ up to the wave that doubles the primitive cell. A point with * is interpolated, which is least sure for the lowest branches, and can make a real mode imaginary. At ζ = 0 the longitudinal modes have their shift for that direction.", "Wavevectors q are in the reciprocal axes of the conventional cell. After ≡ comes the shortest equivalent one.", "Our tests of these vibrations against measurement had no crystal with a partly filled 4f shell in the core.", "The remaining notes are on the crystal's structure and ground state.", "Nd is calculated as trivalent, with its 4f electrons held in the core, so their moment and levels are left out. Its PAW file is pslibrary's, regenerated with an added f projector that was set by agreement with VASP.", "The gap in r²SCAN is usually too narrow, but the 4f levels that are left out, above all Pr's and Tb's, can really lie inside a wide gap, and make the real one narrower still."], "structure": {"cell": {"a": 11.922, "c": 5.483}, "sites": [["Na", "2a", 0, 0, 0], ["Na", "8g", 0.0887, 0.3944, 0.4849], ["Nd", "8g", 0.1171, 0.8159, 0.4788], ["Si", "8g", 0.1016, 0.2476, 0.9905], ["O", "8g", 0.0362, 0.2155, 0.7396], ["O", "8g", 0.0464, 0.184, 0.2231], ["O", "8g", 0.106, 0.3835, 0.0293], ["O", "8g", 0.2021, 0.7697, 0.0532], ["F", "2b", 0, 0, 0.5]], "relaxed_in": "r²SCAN", "starting_structure": "a calculated one from the Materials Project"}, "values": {"has_imaginary_modes": false, "highest_frequency_cm-1": 1032, "optical_frequencies_at_gamma_cm-1": [61, 77, 77, 95, 100, 103, 103, 115, 117, 118, 118, 122, 122, 140, 140, 142, 148, 151, 151, 154, 161, 161, 162, 165, 176, 176, 178, 188, 192, 195, 203, 203, 213, 213, 214, 225, 226, 226, 226, 234, 245, 250, 266, 277, 277, 293, 293, 298, 298, 312, 315, 377, 384, 388, 388, 403, 404, 429, 429, 496, 501, 501, 502, 512, 515, 529, 529, 533, 555, 555, 555, 835, 840, 846, 846, 887, 887, 891, 892, 923, 926, 926, 927, 950, 950, 960, 960], "highest_longitudinal_frequency_at_gamma_cm-1": 1031, "frequencies_at_zone_boundary_cm-1": {"q = (1/2, 1/2, 0)": [44, 47, 65, 65, 76, 78, 89, 96, 105, 109, 113, 117, 120, 122, 123, 125, 127, 129, 138, 141, 148, 150, 157, 158, 161, 164, 167, 168, 181, 181, 182, 189, 190, 201, 206, 214, 216, 223, 227, 233, 235, 242, 247, 250, 255, 256, 277, 285, 289, 292, 300, 305, 335, 336, 376, 377, 388, 396, 402, 404, 425, 427, 496, 499, 511, 512, 514, 520, 530, 531, 548, 552, 560, 560, 836, 838, 848, 852, 883, 892, 892, 904, 925, 925, 926, 927, 949, 960, 972, 991], "q = (1/2, 0, 1/2)": [54, 70, 76, 80, 88, 95, 96, 102, 105, 113, 114, 119, 120, 129, 132, 132, 139, 142, 144, 144, 148, 150, 157, 163, 164, 172, 176, 181, 182, 187, 191, 198, 201, 204, 214, 219, 221, 230, 237, 247, 249, 253, 260, 265, 266, 268, 277, 279, 287, 288, 297, 300, 301, 309, 378, 379, 386, 392, 401, 412, 418, 430, 499, 500, 500, 506, 521, 527, 527, 531, 535, 546, 547, 557, 840, 841, 841, 842, 881, 882, 887, 888, 922, 923, 925, 937, 950, 976, 980, 1024], "q = (0, 0, 1) ≡ (1, 0, 0)": [55, 66, 66, 67, 74, 80, 94, 94, 96, 98, 114, 119, 119, 124, 124, 133, 135, 136, 136, 145, 147, 152, 152, 157, 159, 159, 166, 169, 169, 182, 184, 184, 189, 194, 194, 204, 214, 228, 237, 237, 240, 249, 252, 253, 253, 262, 278, 278, 278, 283, 303, 315, 335, 335, 375, 382, 382, 400, 400, 401, 420, 425, 502, 502, 503, 505, 519, 519, 522, 536, 554, 554, 559, 560, 838, 838, 848, 848, 873, 889, 889, 904, 925, 925, 925, 927, 961, 961, 964, 992]}, "dispersion_cm-1": {"(ζ, 0, 0)": {"ζ = 0": [0, 0, 0, 61, 77, 77, 95, 100, 103, 103, 115, 117, 118, 119, 122, 122, 140, 142, 144, 148, 151, 154, 156, 161, 162, 162, 165, 176, 178, 184, 188, 192, 195, 203, 204, 213, 214, 222, 225, 226, 226, 234, 245, 245, 250, 266, 277, 285, 293, 295, 297, 312, 315, 351, 377, 384, 388, 388, 403, 404, 429, 429, 496, 501, 502, 512, 515, 523, 529, 533, 546, 555, 555, 560, 835, 840, 846, 852, 887, 891, 892, 909, 923, 926, 926, 927, 950, 960, 960, 995], "ζ = 1/2*": [37, 43, 65, 69, 73, 75, 86, 98, 102, 107, 110, 116, 118, 121, 124, 125, 132, 138, 140, 143, 151, 152, 156, 156, 161, 164, 167, 170, 175, 184, 184, 188, 191, 199, 202, 212, 217, 222, 228, 230, 237, 245, 246, 247, 254, 263, 278, 281, 287, 289, 300, 312, 326, 343, 375, 380, 386, 396, 402, 403, 424, 428, 499, 500, 503, 511, 515, 521, 528, 533, 549, 555, 558, 560, 836, 839, 847, 851, 880, 890, 891, 906, 924, 925, 926, 927, 954, 961, 964, 994], "ζ = 1": [55, 66, 66, 67, 74, 80, 94, 94, 96, 98, 114, 119, 119, 124, 124, 133, 135, 136, 136, 145, 147, 152, 152, 157, 159, 159, 166, 169, 169, 182, 184, 184, 189, 194, 194, 204, 214, 228, 237, 237, 240, 249, 252, 253, 253, 262, 278, 278, 278, 283, 303, 315, 335, 335, 375, 382, 382, 400, 400, 401, 420, 425, 502, 502, 503, 505, 519, 519, 522, 536, 554, 554, 559, 560, 838, 838, 848, 848, 873, 889, 889, 904, 925, 925, 925, 927, 961, 961, 964, 992]}, "(ζ, ζ, 0)": {"ζ = 0": [0, 0, 0, 61, 77, 77, 95, 100, 103, 103, 115, 117, 118, 119, 122, 122, 140, 142, 144, 148, 151, 154, 156, 161, 162, 162, 165, 176, 178, 184, 188, 192, 195, 203, 204, 213, 214, 222, 225, 226, 226, 234, 245, 245, 250, 266, 277, 285, 293, 295, 297, 312, 315, 351, 377, 384, 388, 388, 403, 404, 429, 429, 496, 501, 502, 512, 515, 523, 529, 533, 546, 555, 555, 560, 835, 840, 846, 852, 887, 891, 892, 909, 923, 926, 926, 927, 950, 960, 960, 995], "ζ = 1/4*": [27, 31, 55, 65, 71, 76, 89, 98, 102, 106, 114, 115, 120, 121, 122, 123, 137, 139, 140, 144, 150, 155, 155, 159, 164, 164, 165, 170, 178, 183, 186, 188, 191, 200, 208, 211, 219, 222, 226, 227, 232, 240, 243, 248, 252, 261, 278, 285, 291, 292, 298, 310, 323, 346, 377, 379, 388, 393, 403, 404, 427, 428, 495, 501, 506, 512, 514, 523, 529, 532, 546, 553, 558, 560, 835, 839, 847, 852, 885, 891, 892, 906, 924, 926, 926, 927, 949, 960, 966, 993], "ζ = 1/2": [44, 47, 65, 65, 76, 78, 89, 96, 105, 109, 113, 117, 120, 122, 123, 125, 127, 129, 138, 141, 148, 150, 157, 158, 161, 164, 167, 168, 181, 181, 182, 189, 190, 201, 206, 214, 216, 223, 227, 233, 235, 242, 247, 250, 255, 256, 277, 285, 289, 292, 300, 305, 335, 336, 376, 377, 388, 396, 402, 404, 425, 427, 496, 499, 511, 512, 514, 520, 530, 531, 548, 552, 560, 560, 836, 838, 848, 852, 883, 892, 892, 904, 925, 925, 926, 927, 949, 960, 972, 991]}, "(0, 0, ζ)": {"ζ = 0": [0, 0, 0, 69, 77, 77, 95, 103, 103, 111, 115, 118, 118, 119, 122, 122, 140, 140, 142, 149, 151, 151, 154, 161, 161, 162, 165, 176, 176, 178, 192, 195, 203, 203, 213, 213, 214, 214, 226, 226, 226, 234, 238, 250, 261, 277, 277, 293, 293, 297, 297, 312, 313, 336, 379, 384, 388, 388, 403, 404, 429, 429, 497, 501, 501, 502, 512, 529, 529, 529, 533, 555, 555, 558, 835, 840, 846, 846, 887, 887, 891, 892, 923, 926, 926, 950, 950, 960, 960, 1031], "ζ = 1/2*": [60, 78, 79, 79, 91, 91, 91, 95, 105, 110, 110, 118, 124, 129, 129, 137, 139, 139, 143, 147, 149, 149, 158, 161, 161, 164, 175, 185, 187, 187, 192, 203, 203, 205, 213, 223, 223, 225, 234, 241, 250, 250, 262, 265, 265, 269, 277, 285, 285, 287, 299, 300, 300, 309, 377, 382, 382, 395, 402, 416, 416, 426, 499, 499, 500, 505, 522, 526, 526, 532, 537, 546, 546, 556, 840, 841, 841, 841, 882, 882, 882, 891, 922, 922, 924, 938, 952, 976, 976, 1026], "ζ = 1": [55, 66, 66, 67, 74, 80, 94, 94, 96, 98, 114, 119, 119, 124, 124, 133, 135, 136, 136, 145, 147, 152, 152, 157, 159, 159, 166, 169, 169, 182, 184, 184, 189, 194, 194, 204, 214, 228, 237, 237, 240, 249, 252, 253, 253, 262, 278, 278, 278, 283, 303, 315, 335, 335, 375, 382, 382, 400, 400, 401, 420, 425, 502, 502, 503, 505, 519, 519, 522, 536, 554, 554, 559, 560, 838, 838, 848, 848, 873, 889, 889, 904, 925, 925, 925, 927, 961, 961, 964, 992]}}, "density_of_states": {"bin_width_cm-1": 100, "percent_of_modes": [9, 28, 20, 8, 6, 12, 0, 0, 9, 8, 1]}, "mean_frequency_cm-1": 376, "mean_frequency_by_element_cm-1": {"Na": 150, "Nd": 151, "Si": 594, "O": 457, "F": 242}, "debye_temperature_of_the_mean_frequency_K": 721, "widest_gap_cm-1": 274, "branch_groups": [{"branches": 54, "range_cm-1": [0, 351], "kinetic_energy_percent": {"O": 38, "Na": 28, "Nd": 22}}, {"branches": 8, "range_cm-1": [373, 430], "kinetic_energy_percent": {"O": 92}}, {"branches": 12, "range_cm-1": [495, 561], "kinetic_energy_percent": {"O": 77, "Si": 21}}, {"branches": 4, "range_cm-1": [835, 852], "kinetic_energy_percent": {"O": 90, "Si": 10}}, {"branches": 4, "range_cm-1": [873, 909], "kinetic_energy_percent": {"O": 61, "Si": 39}}, {"branches": 7, "range_cm-1": [921, 983], "kinetic_energy_percent": {"O": 59, "Si": 41}}, {"branches": 1, "range_cm-1": [991, 1032], "kinetic_energy_percent": {"O": 59, "Si": 41}}], "zero_point_energy_meV_per_atom": 69.9, "vibrational_free_energy_meV_per_atom": {"50 K": 70, "100 K": 68, "200 K": 57, "298 K": 39, "600 K": -53, "1000 K": -228}, "vibrational_entropy_J_per_K_mol_atoms": {"50 K": 1.6, "100 K": 5.9, "200 K": 14.5, "298 K": 21.3, "600 K": 35.9, "1000 K": 47.9}, "isochoric_heat_capacity_J_per_K_mol_atoms": {"50 K": 3.6, "100 K": 9.2, "200 K": 15.4, "298 K": 18.7, "600 K": 22.7, "1000 K": 24.0}, "isochoric_specific_heat_at_298_K_J_per_g_K": 0.519, "mean_on_site_force_constant_N_per_m": {"Na": 35, "Nd": 255, "Si": 747, "O": 266, "F": 73}, "rms_displacement_along_one_axis_at_298_K_Å": {"Na": 0.142, "Nd": 0.071, "Si": 0.071, "O": 0.1, "F": 0.118}, "rms_displacement_along_one_axis_at_0_K_Å": {"Na": 0.074, "Nd": 0.032, "Si": 0.041, "O": 0.06, "F": 0.067}, "rms_displacement_by_axis_at_298_K_Å": {"Na": {"c": 0.168, "perpendicular to c": 0.126}, "Nd": {"c": 0.077, "perpendicular to c": 0.068}, "Si": {"c": 0.066, "perpendicular to c": 0.074}, "O": {"c": 0.102, "perpendicular to c": 0.099}, "F": {"c": 0.152, "perpendicular to c": 0.096}}}, "ground_state": {"method": "r²SCAN", "program": "our DFT code", "energy_above_hull_meV_per_atom": 0, "magnetic_order_without_4f_moments": "none"}, "notes_on_the_results": {"notes": ["The zone's boundary is listed only where a wave doubles the cell. The softest mode there has 55% of its kinetic energy on Nd and 27% on O, and moves the atoms mostly perpendicular to c."]}, "run_times": {"this_property": ["Our DFT code, r²SCAN single point, 47 runs (30 atoms, 24 k-points): 35 to 69 s each on 4 vCPUs, summing to 40 min.", "Our DFT code, r²SCAN single point, 159 runs (60 atoms, 12 k-points): 18 to 30 s each on 16 vCPUs, summing to 61 min.", "Our DFT code, r²SCAN DFPT permittivity and Born charges with their ground state (30 atoms, 24 k-points): 2.1 min on 16 vCPUs (AMD EPYC).", "phonopy, phonon spectrum and thermal properties from given force constants (30 atoms): 14 s on 4 vCPUs (AMD EPYC).", "phonopy, phonon density of states from given force constants (30 atoms): 6 s on 4 vCPUs (AMD EPYC).", "phonopy, phonon dispersion from given force constants (30 atoms): 2 s on 4 vCPUs (AMD EPYC).", "Together these used 20 vCPU-hours."]}}